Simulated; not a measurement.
{"property": "core-level binding energies and their shifts (XPS)", "surface": "Si(111), with one H on each top Si atom", "species": "SOCl2 (thionyl chloride), after a reaction on the surface. It is split into ClOS (bonded to the surface's Si) and Cl (bonded to the surface's Si). Within the adsorbate 1 S–Cl bond opened. Within the slab 1 Si–Si and 1 Si–H bonds opened and 1 Si–H bond formed.", "structure_from": "r²SCAN+rVV10 in our DFT code relaxed it, after a search with a learned potential. That search was for the whole adsorbate and met this product on the way, so other products may lie lower, and the barrier to it wasn't calculated. In that functional it lies at -0.85 eV from the clean slab and the free adsorbate.", "series": ["Core levels of the products of the adsorption of chlorinating gases on Si(111), with one H on each top Si atom, changing the gas", "Core levels of the products of the adsorption of compounds of S on Si(111), with one H on each top Si atom, changing the ligands"], "slab": "The slab was cut from the bulk crystal, with 3 bilayers and an H-capped back. The lowest bilayer and its H are held. Here its cell has 54 Si, 18 H, S, O and 2 Cl in all, on 1.15 nm², which makes 0.87 of the added species per nm².", "definition": "A binding energy is the energy that takes one electron out of that atom's core shell, with the other electrons relaxed and the nuclei held, as in the main line of an X-ray photoelectron spectrum (XPS). It counts from the clean face's vacuum level, with the substrate's own lines held where they are on the clean face, as spectra are aligned in practice. A measured spectrum counts from the sample's Fermi level, and so lies several eV lower, so it's the distances between the lines here, the substrate's included, that compare with one. A shift is this line less the other, so that a positive one is a higher binding energy. Its initial-state part is the change in the depth of the shell's Kohn–Sham level without a hole, and its final-state part is the rest, which is negative where the hole is better screened. Satellites, multiplets and vibrations are left out.", "method": "Plane-wave PAW DFT in VASP 6.6.1, in r²SCAN, HSE06 and PBEsol, all on that one structure, with a cutoff of 450 eV, real-space projectors, Gaussian smearing of 0.05 eV, a shifted 2×2 mesh, and the Coulomb kernel cut off across the vacuum. The PAW files are Si_GW, H, S_GW, O and Cl_GW. Each energy is the difference of two self-consistent total energies, with and without the hole (ΔSCF). The hole is spherical and has no spin, and the rest of the core is frozen. The runs have no spin. The electron leaves the slab. Our own classical correction turns the thin slab, with a hole in every cell, into a thick solid with one hole. It treats the hole as a charge in a layered dielectric (after Komsa and Pasquarello, Phys. Rev. Lett. 110, 095505, 2013), whose permittivity is the slab's own answer to a field in r²SCAN. With a hole the bands' fillings are held, with few or no empty bands, so VASP's warnings of too few bands and of their order are expected. The energy is minimised until a step gains under 3 meV, or for at most 16 steps (twice, if those still gain over 30), in PBEsol from the ground state's orbitals, and then in each other functional from the last one's. That aims at the state which grows out of the ground state, though where the hole pulls an empty level down, electrons can drift into it. HSE06 took one point of that mesh, plus r²SCAN's change from there to the whole mesh. Charges are Bader's, from critic2, and count the hole's own. They're only a rough guide to a shift, since a hole makes its atom's basin swell, and the border between two atoms of one element moves easily. So a species' gain of Bader electrons overstates what the hole draws from the slab, most of all where its atom is bonded to the surface. A bond here is a distance within about 0.4 Å of the sum of two covalent radii.", "scale": "The calculation gives only differences, so each functional is made to match one measured line of each element, which no shift depends on: Cl 2p3/2 at 207.39 eV in HCl gas (as given by Beach, 1985); O 1s at 539.9 eV in H2O gas (as given by Ozaki et al., 2016); S 2p3/2 at 170.2 eV in H2S gas (as given by Jolly, 1980); Si 2p3/2 at 107.1 eV in SiH4 gas (our estimate from the 107.3 eV that Ozaki et al., 2016 give for Si 2p, which we take for the doublet's centre).", "known_errors": "Our lab check was on bare and ended faces of Si, Ge, diamond and SiC, small organic molecules on Si and Ge, and bare III–V faces. r²SCAN missed 31 measured shifts between two lines of one element in one sample by 0.12 eV on average, or 25% of their mean size (HSE06 by 0.12 eV and PBEsol by 0.14 eV), and by 0.6 at most, and had the right sign in 24 of the 25 of 0.2 eV or more. It missed 6 distances between lines of unlike elements by 0.17 eV on average, or 0.06% (HSE06 by 0.16 eV and PBEsol by 0.24 eV), and by 0.3 at most. In a change of those from one species or surface to another it missed by 0.23 eV, or 25% of the changes' mean size. That met our own marks. It had no case like this one, with such a species on this sort of substrate, so these values' errors may be larger. On the molecules by which we chose the PAW files, r²SCAN's shifts differed on average from those of all-electron PySCF, whose whole core relaxes, by 0.09 eV for Cl (3%; 7 molecules; 0.03 eV in the final-state part alone), 0.03 eV for O (2%; 8 molecules; 0.05 eV in the final-state part alone), 0.29 eV for S (6%; 6 molecules; 0.05 eV in the final-state part alone) and 0.18 eV for Si (7%; 6 molecules; 0.11 eV in the final-state part alone). In tests on a few insulators and semiconductors, a line moved by 0.03 eV on average and 0.16 at most with the holes twice as far apart, at the same coverage (21 holes, in PBEsol); by 0.03 eV on average and 0.10 at most with a thicker slab (9 holes, in PBEsol); by 0.01 eV on average and 0.08 at most with a finer k-mesh (15 holes, in PBEsol); by 0.03 eV on average and 0.13 at most with a cutoff of 600 eV and exact projectors (9 holes, in r²SCAN). No shift of a surface species from a free molecule was checked against measurements, and such a one also has the error of the face's vacuum level. The lines are for this coverage, and include the field of the species in the other cells. In three PBEsol tests outside metals, a quarter of the coverage moved a line by 0.14 to 0.37 eV, or 14 to 27% of the species' change to the vacuum level. A line also depends on its structure: bonds 0.02 Å shorter moved one molecule's Hf 4f by 0.22 eV.", "substrate": {"about": "Its own lines are of a hole on one atom near the clean slab's middle, which is only 4 Å under its outermost atoms, moved by their initial-state shifts to the mean of that element's atoms there.", "binding_energy_eV": {"Si 2p3/2": {"r²SCAN": 103.99, "HSE06": 104.06, "PBEsol": 104.13}}, "electronic_permittivity_in_the_slab's_middle_in_r²SCAN": 10.8, "change_of_the_vacuum_level_from_the_clean_face's_in_r²SCAN_eV": 0.32}, "lines": [{"line": "Cl 2p3/2", "atom": "Cl1", "which_is": "Cl, bonded to Si of the surface", "atoms_like_it_with_itself": 1, "bond_lengths_ang": {"surface Si": [2.1]}, "height_over_the_clean_face's_outermost_heavy_atom_ang": 2.0, "binding_energy_eV": {"r²SCAN": 204.03, "HSE06": 204.01, "PBEsol": 204.0}, "shifts": [{"from": "free SOCl2's Cl bonded to S", "eV": {"r²SCAN": -2.4, "HSE06": -2.44, "PBEsol": -2.42}, "initial-state_part_in_r²SCAN_eV": -0.79, "final-state_part_in_r²SCAN_eV": -1.61}], "in_r²SCAN": {"bader_charge_without_and_with_the_hole_e": [-0.74, -0.03], "species'_gain_of_bader_electrons_with_the_hole": 0.22, "correction_for_the_hole's_images_already_included_eV": 2.66}}, {"line": "O 1s", "atom": "O2", "which_is": "O in ClOS, bonded to S, and to Si of the surface", "atoms_like_it_with_itself": 1, "bond_lengths_ang": {"S": [1.65], "surface Si": [1.69]}, "height_over_the_clean_face's_outermost_heavy_atom_ang": 1.7, "binding_energy_eV": {"r²SCAN": 536.74, "HSE06": 536.68, "PBEsol": 536.78}, "shifts": [{"from": "free SOCl2's O bonded to S", "eV": {"r²SCAN": -2.4, "HSE06": -2.38, "PBEsol": -2.42}, "initial-state_part_in_r²SCAN_eV": -0.53, "final-state_part_in_r²SCAN_eV": -1.87}], "in_r²SCAN": {"bader_charge_without_and_with_the_hole_e": [-1.38, -0.84], "species'_gain_of_bader_electrons_with_the_hole": 0.19, "correction_for_the_hole's_images_already_included_eV": 2.77}}, {"line": "S 2p3/2", "atom": "S3", "which_is": "S in ClOS, bonded to O and Cl", "atoms_like_it_with_itself": 1, "bond_lengths_ang": {"O": [1.65], "Cl": [2.02]}, "height_over_the_clean_face's_outermost_heavy_atom_ang": 3.2, "doubt": "Its energy was slow to settle, probably as electrons drifted into a level that the hole pulls down. So every functional's value may include some or all of that transfer, and a measured line may be split, or lie higher. ", "binding_energy_eV": {"r²SCAN": 169.37, "HSE06": 169.56, "PBEsol": 169.3}, "shifts": [{"from": "free SOCl2's S bonded to O and 2 Cl", "eV": {"r²SCAN": -5.02, "HSE06": -5.02, "PBEsol": -4.86}, "initial-state_part_in_r²SCAN_eV": -2.96, "final-state_part_in_r²SCAN_eV": -2.06}], "in_r²SCAN": {"bader_charge_without_and_with_the_hole_e": [0.8, 0.71], "species'_gain_of_bader_electrons_with_the_hole": 0.36, "correction_for_the_hole's_images_already_included_eV": 2.82}}, {"line": "Cl 2p3/2", "atom": "Cl4", "which_is": "Cl in ClOS, bonded to S", "atoms_like_it_with_itself": 1, "bond_lengths_ang": {"S": [2.02]}, "height_over_the_clean_face's_outermost_heavy_atom_ang": 3.6, "doubt": "Its energy was slow to settle, probably as electrons drifted into a level that the hole pulls down. So every functional's value may include some or all of that transfer, and a measured line may be split, or lie higher. ", "binding_energy_eV": {"r²SCAN": 204.6, "HSE06": 204.65, "PBEsol": 204.58}, "shifts": [{"from": "free SOCl2's Cl bonded to S", "eV": {"r²SCAN": -1.83, "HSE06": -1.8, "PBEsol": -1.84}, "initial-state_part_in_r²SCAN_eV": -0.38, "final-state_part_in_r²SCAN_eV": -1.45}], "in_r²SCAN": {"bader_charge_without_and_with_the_hole_e": [-0.26, 0.23], "species'_gain_of_bader_electrons_with_the_hole": 0.24, "correction_for_the_hole's_images_already_included_eV": 2.97}}, {"line": "Si 2p3/2", "atom": "Si5", "which_is": "surface Si bonded to 2 Si, and to O and Cl of the species", "atoms_like_it_with_itself": 1, "bond_lengths_ang": {"Si": [2.37, 2.37], "species O": [1.69], "species Cl": [2.1]}, "height_over_the_clean_face's_outermost_heavy_atom_ang": 0.6, "binding_energy_eV": {"r²SCAN": 105.9, "HSE06": 106.0, "PBEsol": 105.85}, "shifts": [{"from": "the substrate's own line", "eV": {"r²SCAN": 1.91, "HSE06": 1.94, "PBEsol": 1.72}, "initial-state_part_in_r²SCAN_eV": 1.47, "final-state_part_in_r²SCAN_eV": 0.44}], "in_r²SCAN": {"bader_charge_without_and_with_the_hole_e": [1.27, 0.58], "correction_for_the_hole's_images_already_included_eV": 2.51}}, {"line": "Si 2p3/2", "atom": "Si6", "which_is": "surface Si bonded to H and 3 Si", "atoms_like_it_with_itself": 1, "bond_lengths_ang": {"H": [1.5], "Si": [2.31, 2.33, 2.33]}, "height_over_the_clean_face's_outermost_heavy_atom_ang": -0.9, "binding_energy_eV": {"r²SCAN": 104.08, "HSE06": 104.15, "PBEsol": 104.17}, "shifts": [{"from": "the substrate's own line", "eV": {"r²SCAN": 0.09, "HSE06": 0.09, "PBEsol": 0.05}, "initial-state_part_in_r²SCAN_eV": -0.1, "final-state_part_in_r²SCAN_eV": 0.19}], "in_r²SCAN": {"bader_charge_without_and_with_the_hole_e": [0.5, -0.85], "correction_for_the_hole's_images_already_included_eV": 2.37}}], "agreement_of_the_functionals": {"shifts_whose_sign_they_agree_on": 5, "shifts_whose_sign_they_disagree_on": 0, "other_shifts_within_0.1_eV_of_zero_in_one_or_more": 1, "their_mean_span": "0.09 eV, or 4% of the shifts' mean size"}, "clean_face's_top_atoms'_binding_energies_in_r²SCAN_eV": ["Si bonded to H and 3 Si, 0.0 Å deep: 104.18", "Si bonded to 4 Si, 0.8 Å deep: 104.00"], "structure": {"about": "In Å, with z along the outward normal. The atoms with lines are numbered, and the rest of the species and the slab's nearest atoms follow.", "cell_ang": [[11.531, 0.0, 0.0], [-5.766, 9.986, 0.0], [0.0, 0.0, 23.0]], "atoms": ["Cl1 0.00 0.00 0.00", "O2 -0.25 2.82 -0.27", "S3 0.43 2.86 1.24", "Cl4 0.21 4.83 1.64", "Si5 -0.10 1.57 -1.39", "Si6 -0.10 -1.44 -2.88", "H -0.10 0.05 -2.70", "Si -0.10 -1.42 -5.20", "Si 1.82 -2.43 -2.02", "Si -2.02 -2.42 -2.01", "Si 1.85 2.05 -2.64", "Si -2.05 2.06 -2.63", "H -2.24 4.44 -0.50", "H 2.00 4.37 -0.51", "Si -2.09 4.32 -1.97", "H 1.78 -2.49 -0.53", "Si 1.88 4.30 -1.99", "H -1.98 -2.47 -0.52", "H -0.10 7.58 -0.48", "Si -0.11 5.34 -2.72"]}, "run_times": ["the ground state of a slab in VASP, in PBEsol and then r²SCAN, with its answer to a field (76 atoms): 526 s on 16 vCPUs (AMD EPYC).", "the ground state of a slab in VASP, in PBEsol and then r²SCAN and then HSE06 (76 atoms): 358 s on 16 vCPUs (AMD EPYC).", "a core hole of a slab in VASP, in PBEsol and then r²SCAN, 6 runs (76 atoms): 230 to 320 s each on 16 vCPUs (AMD EPYC, Intel Xeon).", "a core hole of a slab in VASP, in PBEsol and then r²SCAN and then HSE06, 6 runs (76 atoms): 303 to 750 s each on 16 vCPUs (AMD EPYC, Intel Xeon)."]}